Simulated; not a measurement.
{"formula": "BaC2", "space_group": "I4/mmm", "property": "elastic stiffness", "method": {"name": "r²SCAN, from the stresses under strains of about 1% with the atoms relaxed, at 0 K", "program": "dft", "known_error": "In our tests of r²SCAN on semiconductors and insulators without moments, the bulk modulus was typically 6% from the measured one (167 crystals), and the shear modulus 4%, mostly too high (57)."}, "notes": ["The constants are the independent ones, in Voigt's notation, with x along a and y in the plane of a and b.", "The remaining notes are on the crystal's structure and ground state.", "A real form can lie above another if it is made at high pressure or temperature. DFT can also misrank two forms, as r²SCAN puts rutile above anatase, and hcp Co above bcc.", "The gap in r²SCAN is typically 20 to 30% too narrow, by our tests."], "structure": {"cell": {"a": 4.378, "c": 7.243}, "sites": [["Ba", "2a", 0, 0, 0], ["C", "4e", 0, 0, 0.4134]], "relaxed_in": "r²SCAN", "starting_structure": "a calculated one from the Materials Project"}, "values": {"bulk_modulus_GPa": null, "shear_modulus_GPa": null, "young_modulus_GPa": null, "poisson_ratio": null, "elastically_stable": false, "elastic_constants_GPa": {"C11": 71.6, "C12": 31.3, "C13": 14.8, "C33": 141, "C44": -4.1, "C66": 33.1}, "density_g_per_cm3": 3.86}, "measured": ["Measured: density 3.9 g/cm³ (X-ray density)."], "ground_state": {"method": "r²SCAN", "program": "dft", "energy_above_hull_meV_per_atom": 51, "magnetic_order": "none"}, "notes_on_the_results": {"notes": ["The crystal is mechanically unstable, and has no moduli: the strain ε₄ lowers its energy.", "The remaining notes are on the crystal's structure and ground state.", "Another structure of this formula, one from the Materials Project in space group C2/c, lies 6 meV per atom below the crystal."]}, "run_times": {"this_property": ["r²SCAN relaxation in a fixed cell for the elastic constants, 5 runs (3 atoms, 245 k-points): from 6 s to 17 s (both of those: 4 steps) on 4 vCPUs (Intel Xeon), summing to 58 s."]}}